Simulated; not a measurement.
{"formula": "CsNaTiO3", "space_group": "Cmcm", "property": "Seebeck coefficient against doping and temperature", "of": {"carriers": "holes"}, "method": {"name": "Boltzmann equation at a constant relaxation time, on HSE06's bands with spin–orbit coupling, as our own script fitted them to its levels and r²SCAN's", "program": "The DFT code and BoltzTraP2 26.3.1", "known_error": "In our only tests with gaps over 1 eV in r²SCAN, on three oxides and TiCoSb, whose gaps reach 2.2 eV, it fell short of all 14 measured coefficients, typically by a third."}, "notes": ["BoltzTraP2 interpolated the bands from 205 k-points that symmetry leaves distinct, and misses further points near the edges by about 2 meV.", "Each mass is that of one parabolic band with as many holes and the same conductivity or Seebeck coefficient.", "While one sign of carrier conducts, the coefficient depends on how the relaxation time changes with energy, and not on its length. The second set of values has scattering in proportion to the density of states, which in doped crystals missed measurements by more, nearly always falling short, and sometimes had the wrong sign.", "Doping only moves the Fermi level in the static crystal's bands, which is crude at 10²¹ per cm³. Phonon drag and polarons are left out, and whether the crystal can be so doped or so heated isn't calculated.", "The remaining notes are on the crystal's structure and ground state.", "In a wide-gap oxide of Ti, V, Nb, Ta, Mo or W, the gap in r²SCAN is typically 0 to 15% below the measured edge of absorption, by our tests."], "caution": "Some of these results are doubtful; see the notes after them.", "structure": {"cell": {"a": 6.007, "b": 11.207, "c": 5.627}, "sites": [["Cs", "4c", 0, 0.2317, 0.25], ["Na", "4c", 0, 0.9265, 0.25], ["Ti", "4c", 0, 0.5484, 0.25], ["O", "4c", 0, 0.7045, 0.25], ["O", "8e", 0.2885, 0, 0]], "relaxed_in": "r²SCAN", "starting_structure": "a calculated one from the Materials Project"}, "values": {"net_doping_per_cm3": [1e+18, 1e+19, 1e+20, 1e+21], "seebeck_coefficient_microvolt_per_K": {"300 K": [719, 521, 323, 123], "600 K": [776, 577, 379, 182], "900 K": [821, 623, 424, 230]}, "seebeck_coefficient_with_scattering_by_density_of_states_microvolt_per_K": {"300 K": [707, 509, 315, 129], "600 K": [755, 556, 358, 153], "900 K": [782, 583, 385, 184]}, "seebeck_coefficient_by_axis_microvolt_per_K": {"a": {"300 K": [821, 625, 439, 340], "600 K": [968, 770, 570, 356], "900 K": [960, 761, 562, 354]}, "b": {"300 K": [646, 447, 249, 63], "600 K": [745, 547, 351, 178], "900 K": [822, 624, 427, 243]}, "c": {"300 K": [720, 522, 324, 121], "600 K": [766, 568, 369, 169], "900 K": [804, 606, 408, 211]}}, "conductivity_over_relaxation_time_1e18_per_ohm_m_s": {"300 K": [0.013, 0.13, 1.3, 13], "600 K": [0.012, 0.12, 1.2, 11], "900 K": [0.01, 0.1, 1.0, 9.5]}, "conductivity_over_relaxation_time_by_axis_1e18_per_ohm_m_s": {"a": {"300 K": [0.00044, 0.0044, 0.043, 0.53], "600 K": [0.0017, 0.017, 0.18, 2.3], "900 K": [0.0032, 0.032, 0.32, 3.7]}, "b": {"300 K": [0.0011, 0.011, 0.11, 0.58], "600 K": [0.00064, 0.0064, 0.063, 0.51], "900 K": [0.00051, 0.0051, 0.051, 0.47]}, "c": {"300 K": [0.039, 0.39, 3.9, 37], "600 K": [0.033, 0.33, 3.3, 31], "900 K": [0.027, 0.27, 2.6, 24]}}, "fermi_level_below_the_valence_band_top_eV": {"300 K": [-0.16, -0.1, -0.03, 0.05], "600 K": [-0.36, -0.24, -0.12, 0.02], "900 K": [-0.58, -0.41, -0.22, -0.03]}, "conductivity_mass_in_electron_masses": {"300 K": [2.1, 2.1, 2.1, 2.2], "600 K": [2.4, 2.4, 2.4, 2.5], "900 K": [2.8, 2.8, 2.8, 3.0]}, "seebeck_mass_in_electron_masses": {"300 K": [5.8, 5.7, 5.7, 4.6], "600 K": [4.4, 4.4, 4.4, 4.1], "900 K": [4.2, 4.2, 4.2, 4.1]}, "highest_power_factor_over_relaxation_time_1e10_W_per_m_K2_s": {"300 K": 22, "600 K": 37, "900 K": 50}, "doping_at_that_power_factor_per_cm3": {"300 K": 5e+20, "600 K": 1e+21, "900 K": 1e+21}, "seebeck_coefficient_at_that_power_factor_microvolt_per_K": {"300 K": 177, "600 K": 182, "900 K": 230}, "gap_of_these_bands_eV": 5.16}, "ground_state": {"method": "r²SCAN", "program": "dft", "energy_above_hull_meV_per_atom": 0, "magnetic_order": "none"}, "notes_on_the_results": {"notes": ["The bands are r²SCAN's, corrected by a fit to HSE06's own levels at 39 k-points. Near the edges the fit misses a point that is left out of it by about 2 meV, on average.", "The bands have a gap of 5.16 eV, against a gap of 3.94 eV in r²SCAN with spin–orbit coupling.", "Within 0.3 eV of their top, the valence bands have maxima at the zone-boundary point k = (0, 1, 0) (one valley), at a point near k = (0, 1, 0.13) (2 valleys, 0.15 eV lower), at the zone-boundary point k = (0.5, 0.5, 0) (2 valleys, 0.22 eV lower) and at a point near k = (0, 0, 0.12) (2 valleys, 0.23 eV lower). Here k is in the reciprocal axes of the conventional cell. Valleys with a barrier of under 15 meV between them count as one.", "The values without an axis are for grains of all orientations side by side. It can conduct under 5% as well along a and along b as it does at best, so the coefficient there is of little use.", "The highest power factor is sought among the dopings of 10¹⁷ to 10²¹ per cm³ that give the coefficient the carriers' own sign, and leave the Fermi level within 0.5 eV of the gap. At 600 and 900 K it is still rising at one of those limits."]}, "run_times": {"this_property": ["r²SCAN+SOC single point with band energies, 6 runs (12 atoms, 48 k-points): from 9 s (bands at 8 k-points) to 24 s (bands at 74 k-points) on 16 vCPUs (Intel Xeon), summing to 86 s.", "Gaussian-process model of a hybrid's correction to the bands, 3 runs: 1 to 2 s each on 4 vCPUs (Intel Xeon), summing to 4 s.", "HSE06+SOC single point with band energies, 2 runs (12 atoms, 3×3×3 k-mesh, light settings): 59 s (bands at 13 k-points) and 86 s (bands at 18 k-points) on 16 vCPUs (Intel Xeon).", "BoltzTraP2, band interpolation and Boltzmann transport (12 atoms, 11 bands, 205 irreducible k-points): 7 s on 4 vCPUs (Intel Xeon).", "BoltzTraP2, band interpolation and search for valleys (12 atoms, 11 bands, 205 irreducible k-points): 3 s on 4 vCPUs (Intel Xeon).", "Together these used 63 vCPU-minutes."]}}